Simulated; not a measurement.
{"formula": "Ba4Pb2Zn4B14O31", "space_group": "P1", "property": "orbital make-up of the electronic states", "method": {"name": "r²SCAN, with Löwdin's projections of the states", "program": "our DFT code", "known_error": "In our tests on 61 crystals, our DFT code and VASP agreed within 0.05 eV on a centre and 1 point on a share nine times in ten, but another choice of orbitals often changes a share by 10 to 60% of itself, and typically moves a centre by 0.1 eV, or by 0.3 for an early metal's d and 0.7 for a metal's p."}, "notes": ["Our DFT code projects the states on free atoms' orbitals, made orthogonal by Löwdin's method, and our own script averages over energy, so counts and shares are approximate.", "A shell's centre is the mean energy of the middle 80% of its filled states, over all its element's atoms, and its marks are the means around their 10% and 90% points. Its count includes its share of the bonds, so a formally empty shell has one too.", "What a shell has below the lowest energy that is counted, as in the 2s bands of N, O and F, is left out, so its count can be short.", "In our tests against measurement (in arXiv:1505.05245 and arXiv:2007.11150), r²SCAN put the d states of Zn and Cd 1.6 to 3.2 eV too high.", "Energies are from the valence-band top, and states are counted down to −12 eV, or −17 for Ba 5p, Pb 6s and Zn 3d. A shell may have gaps between its marks, so its centre is a mean and needn't be a level. Weight in a distant band can pull a mark far out, and the centre too.", "The shares of the highest filled and the lowest empty state are means over any states that are degenerate with them. Those within 0.3 eV can differ, since a flatter band nearby can outweigh that state.", "The rest of the states lies in shells that aren't named, such as most elements' outer s, or in no orbital, as between the atoms. Most metals' empty p shells aren't projected on, so their neighbours' counts and shares take in part of that weight.", "The empty d shell of Ba is projected on for the shares, and not for the counts.", "The d shell of Ba is wide enough to take in part of the neighbours' states, so its weight in the filled states can be too high.", "These states are calculated without spin–orbit coupling, which would split Ba 5p and Pb 6p.", "The remaining notes are on the crystal's structure and ground state.", "The gap in r²SCAN is typically 20 to 30% too narrow, by our tests.", "With spin–orbit coupling a gap in r²SCAN is usually too narrow, so it needn't be nearer the real one than the gap without."], "caution": "The crystal's structure or ground state is in some doubt; see the notes after the results.", "structure": {"cell": {"a": 7.021, "b": 7.063, "c": 16.114, "alpha": 79.03, "beta": 82.62, "gamma": 60.36}, "sites": [["Ba", "1a", 0, 0, 0], ["Ba", "1a", 0.0173, 0.5665, 0.2492], ["Ba", "1a", 0.2805, 0.4159, 0.837], ["Ba", "1a", 0.7466, 0.1512, 0.3991], ["Pb", "1a", 0.431, 0.0267, 0.616], ["Pb", "1a", 0.6815, 0.4341, 0.6222], ["Zn", "1a", 0.067, 0.4772, 0.4699], ["Zn", "1a", 0.3509, 0.2845, 0.0743], ["Zn", "1a", 0.6619, 0.2845, 0.1733], ["Zn", "1a", 0.9578, 0.0899, 0.7819], ["B", "1a", 0.1161, 0.5362, 0.6315], ["B", "1a", 0.1263, 0.9665, 0.2141], ["B", "1a", 0.2413, 0.7678, 0.4169], ["B", "1a", 0.3597, 0.044, 0.4248], ["B", "1a", 0.3768, 0.0835, 0.2616], ["B", "1a", 0.3916, 0.919, 0.8274], ["B", "1a", 0.5024, 0.8721, 0.0155], ["B", "1a", 0.5124, 0.6952, 0.2337], ["B", "1a", 0.6298, 0.6465, 0.4238], ["B", "1a", 0.6397, 0.4833, 0.9874], ["B", "1a", 0.6606, 0.5243, 0.8238], ["B", "1a", 0.7813, 0.7981, 0.8325], ["B", "1a", 0.8879, 0.6009, 0.0366], ["B", "1a", 0.9412, 0.9554, 0.6248], ["O", "1a", 0.078, 0.5652, 0.0642], ["O", "1a", 0.083, 0.7273, 0.3994], ["O", "1a", 0.0883, 0.7348, 0.6492], ["O", "1a", 0.1536, 0.1107, 0.2495], ["O", "1a", 0.1866, 0.0852, 0.8373], ["O", "1a", 0.1923, 0.9701, 0.4342], ["O", "1a", 0.3037, 0.3544, 0.6618], ["O", "1a", 0.3059, 0.7565, 0.2063], ["O", "1a", 0.3247, 0.1905, 0.4848], ["O", "1a", 0.336, 0.0792, 0.0166], ["O", "1a", 0.3683, 0.1588, 0.3408], ["O", "1a", 0.4099, 0.2319, 0.1947], ["O", "1a", 0.4397, 0.722, 0.8066], ["O", "1a", 0.4595, 0.6004, 0.4173], ["O", "1a", 0.4691, 0.7183, 0.9884], ["O", "1a", 0.5469, 0.8482, 0.2607], ["O", "1a", 0.5629, 0.9653, 0.8328], ["O", "1a", 0.5809, 0.8458, 0.4429], ["O", "1a", 0.6044, 0.3346, 0.0537], ["O", "1a", 0.6515, 0.4082, 0.9078], ["O", "1a", 0.6773, 0.4866, 0.2336], ["O", "1a", 0.6986, 0.3779, 0.764], ["O", "1a", 0.7087, 0.8124, 0.0424], ["O", "1a", 0.7624, 0.0444, 0.5769], ["O", "1a", 0.8293, 0.5965, 0.8153], ["O", "1a", 0.8351, 0.4784, 0.4157], ["O", "1a", 0.8615, 0.4554, 0.0018], ["O", "1a", 0.9338, 0.0024, 0.189], ["O", "1a", 0.9411, 0.8382, 0.8487], ["O", "1a", 0.967, 0.5333, 0.5862], ["O", "1a", 0.9858, 0.0977, 0.657]], "relaxed_in": "r²SCAN", "starting_structure": "a calculated one from the Materials Project"}, "values": {"filled_shells": {"Ba 5p": {"electrons_per_atom": 5.9, "centre_eV": -10.7, "lower_mark_eV": -10.8, "upper_mark_eV": -9.6}, "Pb 6s": {"electrons_per_atom": 1.8, "centre_eV": -5.38, "lower_mark_eV": -7.8, "upper_mark_eV": -0.6}, "Pb 6p": {"electrons_per_atom": 1.0, "centre_eV": -2.76, "lower_mark_eV": -5.8, "upper_mark_eV": -0.6}, "Zn 3d": {"electrons_per_atom": 9.9, "centre_eV": -4.13, "lower_mark_eV": -5.4, "upper_mark_eV": -1.8}, "B 2p": {"electrons_per_atom": 1.1, "centre_eV": -5.23, "lower_mark_eV": -7.7, "upper_mark_eV": -2.5}, "O 2p": {"electrons_per_atom": 5.0, "centre_eV": -3.17, "lower_mark_eV": -7.2, "upper_mark_eV": -0.8}}, "shares_within_0.3_eV_of_the_valence_band_top_percent": {"O 2p": 79, "Zn 3d": 8, "Pb 6s": 7, "Pb 6p": 2, "B 2p": 1, "Ba 5d": 1, "the rest": 3}, "shares_within_0.3_eV_of_the_conduction_band_bottom_percent": {"Pb 6p": 66, "O 2p": 12, "Pb 6s": 3, "Ba 5d": 3, "B 2p": 2, "the rest": 14}, "shares_of_the_highest_filled_state_percent": {"O 2p": 70, "Pb 6s": 19, "Pb 6p": 6, "Zn 3d": 2, "B 2p": 1, "the rest": 2}, "shares_of_the_lowest_empty_state_percent": {"Pb 6p": 65, "O 2p": 11, "Ba 5d": 4, "Pb 6s": 2, "B 2p": 2, "the rest": 18}}, "ground_state": {"method": "r²SCAN", "program": "our DFT code", "energy_above_hull_meV_per_atom": 0, "magnetic_order": "none"}, "notes_on_the_results": {"notes": ["The highest energy at which Ba 5p holds most of the states is −10.54 eV, and the next band begins 1.85 eV above that.", "The remaining notes are on the crystal's structure and ground state.", "The ground state's band edges weren't searched for again with spin–orbit coupling, so its gap with that may be too wide."]}, "run_times": {"this_property": ["Our DFT code, r²SCAN single point with density of states, 2 runs (55 atoms, 48 k-points, 324-point k-mesh for the density of states): 12 to 13 min each on 16 vCPUs (AMD EPYC).", "Of these, the runs added for the analysis of the shells (methods run: r²SCAN) used 3.4 vCPU-hours.", "Of these, the runs added for the analysis of the band edges (methods run: r²SCAN) used 3.3 vCPU-hours.", "A calculation may also rest on runs that weren't added for it."]}}